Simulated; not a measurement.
{"formula": "BiPO4", "space_group": "P3_121", "property": "elastic stiffness", "method": {"name": "r²SCAN, from the stresses under strains of about 1% with the atoms relaxed, at 0 K", "program": "dft", "known_error": "In our tests of r²SCAN on semiconductors and insulators without moments, the bulk modulus was typically 6% from the measured one (167 crystals), and the shear modulus 4%, mostly too high (57)."}, "notes": ["The constants are the independent ones, in Voigt's notation, with x along a and y in the plane of a and b.", "The first three moduli are a polycrystal's, as Hill's means of Reuss's and Voigt's bounds, and they give the sound speeds and the Debye temperature. The hydrostatic bulk modulus is a single crystal's, in the limit of zero pressure. The minimum conductivity is Cahill's estimate of what vibrations alone would carry in the same solid fully disordered, at high temperature, and isn't the crystal's.", "An elastically stable crystal can still have unstable vibrations.", "The values leave out spin–orbit coupling.", "The remaining notes are on the crystal's structure and ground state.", "A real form can lie above another if it is made at high pressure or temperature. DFT can also misrank two forms, as r²SCAN puts rutile above anatase, and hcp Co above bcc.", "With spin–orbit coupling a gap in r²SCAN is usually too narrow, so it needn't be nearer the real one than the gap without."], "caution": "The crystal's structure or ground state is in some doubt; see the notes after the results.", "structure": {"cell": {"a": 7.004, "c": 6.473}, "sites": [["Bi", "3a", 0.4847, 0, "1/3"], ["P", "3b", 0.4388, 0, "5/6"], ["O", "6c", 0.1231, 0.6237, 0.3268], ["O", "6c", 0.158, 0.3931, 0.0382]], "relaxed_in": "r²SCAN", "starting_structure": "a calculated one from the Materials Project"}, "values": {"bulk_modulus_GPa": 64.4, "shear_modulus_GPa": 42.2, "young_modulus_GPa": 104, "poisson_ratio": 0.23, "elastically_stable": true, "elastic_constants_GPa": {"C11": 108, "C12": 35.2, "C13": 29.1, "C33": 191, "C44": 39.5, "C14": -6.7}, "density_g_per_cm3": 5.51, "hydrostatic_bulk_modulus_GPa": 62.9, "bulk_modulus_bounds_GPa": [62.9, 66.0], "shear_modulus_bounds_GPa": [40.3, 44.1], "universal_anisotropy_index": 0.52, "bulk_over_shear_modulus": 1.53, "young_moduli_along_x_y_z_GPa": [92.9, 92.9, 179], "linear_compressibilities_along_x_y_z_per_TPa": [6.29, 6.29, 3.32], "longitudinal_sound_speed_km_per_s": 4.68, "transverse_sound_speed_km_per_s": 2.77, "mean_sound_speed_km_per_s": 3.07, "debye_temperature_K": 368, "minimum_lattice_thermal_conductivity_W_per_m_K": 0.92}, "measured": ["Measured on BiPO4 (monazite-type monoclinic (phase II), P21/c): bulk modulus 101 GPa (300 K, high-pressure powder XRD).", "Measured on BiPO4 (P21/c): bulk modulus 117 GPa (high-pressure powder X-ray diffraction).", "Measured: density 5.534 g/cm³ (ximengite, X-ray)."], "ground_state": {"method": "r²SCAN", "program": "dft", "energy_above_hull_meV_per_atom": 10, "magnetic_order": "none"}, "notes_on_the_results": {"notes": ["The remaining notes are on the crystal's structure and ground state.", "The crystal lies 10 meV per atom above another structure of this formula, one from the Materials Project in space group P2_1/c.", "Without spin–orbit coupling, a wide gap in r²SCAN of an oxide of Bi is typically within about 10% of the measured edge of absorption."]}, "run_times": {"this_property": ["r²SCAN relaxation in a fixed cell for the elastic constants, 5 runs (18 atoms, 80 k-points): from 18 s (3 steps) to 2.3 min (6 steps) on 4 vCPUs, summing to 7.2 min."]}}